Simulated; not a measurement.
{"formula": "CrI2·2H2O", "space_group": "C2/m", "property": "orbital make-up of the electronic states", "method": {"name": "r²SCAN+U+rVV10 (U = 1 eV on Cr), with Löwdin's projections of the states", "program": "our DFT code", "known_error": "In our tests on eleven compounds of Cr to Ni, VASP's U, which acts on other orbitals than our DFT code's, gave the d states 1 to 9 points more of the valence edge, in one made the lowest empty state another band's, and moved the d states' centre up by up to 0.4 eV and the anion's p down by up to 0.6 in the five where those were compared, while another choice of orbitals often changes a share by 10 to 60% of itself."}, "notes": ["Our DFT code projects the states on free atoms' orbitals, made orthogonal by Löwdin's method, and our own script averages over energy, so counts and shares are approximate.", "A shell's centre is the mean energy of the middle 80% of its filled states, over all its element's atoms, and its marks are the means around their 10% and 90% points. Its count includes its share of the bonds, so a formally empty shell has one too.", "Energies are from the valence-band top, and states are counted down to −12 eV. A shell may have gaps between its marks, so its centre is a mean and needn't be a level. Weight in a distant band can pull a mark far out, and the centre too.", "The U lowers the filled states of the shell that it acts on and raises the empty ones, so these figures depend on its size.", "The shares of the highest filled and the lowest empty state are means over any states that are degenerate with them. Those within 0.3 eV can differ, since a flatter band nearby can outweigh that state.", "The rest of the states lies in shells that aren't named, such as most elements' outer s, or in no orbital, as between the atoms. Most metals' empty p shells aren't projected on, so their neighbours' counts and shares take in part of that weight.", "These states are calculated without spin–orbit coupling, which would split I 5p.", "The remaining notes are on the crystal's structure and ground state.", "In our tests on oxides, the gap in r²SCAN with a U missed measured ones by 0.5 eV on average, and was about as often too wide as too narrow.", "r²SCAN+U+rVV10 can choose the wrong magnetic order, or give one to a crystal that really has none."], "caution": "Some of these results are doubtful; see the notes after them.", "structure": {"cell": {"a": 8.204, "b": 8.887, "c": 4.204, "beta": 96.64}, "sites": [["Cr", "2a", 0, 0, 0], ["O", "4g", 0, 0.2274, 0], ["H", "8j", 0.0752, 0.292, 0.1357], ["I", "4i", 0.2531, 0, 0.5841]], "relaxed_in": "r²SCAN+U+rVV10 (U = 1 eV on Cr)", "starting_structure": "a calculated one from the Alexandria database"}, "values": {"filled_shells": {"Cr 3d": {"electrons_per_atom": 4.5, "centre_eV": -2.16, "lower_mark_eV": -4.7, "upper_mark_eV": -0.7}, "O 2p": {"electrons_per_atom": 5.0, "centre_eV": -7.18, "lower_mark_eV": -10.3, "upper_mark_eV": -4.0}, "H 1s": {"electrons_per_atom": 0.4, "centre_eV": -9.58, "lower_mark_eV": -10.4, "upper_mark_eV": -4.5}, "I 5p": {"electrons_per_atom": 5.5, "centre_eV": -2.64, "lower_mark_eV": -3.8, "upper_mark_eV": -1.6}}, "shares_within_0.3_eV_of_the_valence_band_top_percent": {"Cr 3d": 49, "I 5p": 46, "O 2p": 1, "H 1s": 1, "the rest": 4}, "shares_within_0.3_eV_of_the_conduction_band_bottom_percent": {"Cr 3d": 66, "I 5p": 17, "O 2p": 4, "H 1s": 1, "the rest": 12}, "shares_of_the_highest_filled_state_percent": {"I 5p": 55, "Cr 3d": 42, "O 2p": 1, "the rest": 2}, "shares_of_the_lowest_empty_state_percent": {"Cr 3d": 65, "I 5p": 17, "O 2p": 3, "H 1s": 1, "the rest": 13}, "other_spins_edge_below_the_valence_band_top_eV": 1.62, "other_spins_edge_above_the_conduction_band_bottom_eV": 1.79, "top_and_bottom_have_opposite_spins": false}, "ground_state": {"method": "r²SCAN+U+rVV10", "program": "our DFT code", "energy_above_hull_meV_per_atom": 12, "magnetic_order": "ferromagnetic"}, "notes_on_the_results": {"notes": ["What a shell has below the lowest energy that is counted, as in the 2s bands of N, O and F, is left out, so its count can be short. That limit may run through a band here, so the marks and centres of O 2p and H 1s may depend on it.", "The remaining notes are on the crystal's structure and ground state.", "The crystal's relaxation moved far from the starting structure.", "The electrons with a U may settle in several states, and this is the lowest that a search found in this cell."]}, "run_times": {"this_property": ["Our DFT code, r²SCAN+U+rVV10 single point with density of states (9 atoms, 96 k-points, 1,053-point k-mesh for the density of states, spin-polarised): 41 s on 16 vCPUs (Intel Xeon)."]}}